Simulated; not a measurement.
{"formula": "Mn2ZnGa2", "space_group": "C2/m", "property": "magnetic ground state among collinear orders", "method": {"name": "r²SCAN", "program": "dft", "known_error": "On metals of V to Ni other than oxides and halides in our tests, it told rightly whether a magnet has a net moment or is an antiferromagnet in 82 of 96, made strong magnets' net moments 14% too large on average, and gave moments to 13 of 22 that have no magnetic order. Its competing phases and elements may have used any of our builds. Put on one zero, their energies agreed within 0.13 meV per atom in nine of ten, but about one magnetic run in fifty ended in another state."}, "notes": ["The moments are spins alone, and a site's is that within a sphere whose radius is about 0.4 of its atom's shortest bond.", "Plain r²SCAN's moments in the antiferromagnetic metals that we tested were about right where the measured ones are large, but 1 to 2 μB too high where those are about 2 μB or less. Plain r²SCAN also gives moments, small or large, to many metals that have no magnetic order.", "r²SCAN's large moments on Mn made several metals' volumes over 5% too large in our tests."], "caution": "Some of these results are doubtful; see the notes after them.", "structure": {"cell": {"a": 4.056, "b": 3.915, "c": 9.83, "beta": 91.05}, "sites": [["Mn", "4i", 0.2465, 0, 0.4093], ["Zn", "2a", 0, 0, 0], ["Ga", "4i", 0.2783, 0, 0.7774]], "relaxed_in": "r²SCAN", "starting_structure": "a calculated one from the Alexandria database"}, "values": {"magnetic_order": "antiferromagnetic", "kind_of_order_is_decided_in_this_method": true, "net_moment_μB_per_formula_unit": 0.0, "site_moments_μB": {"Mn": [3.68, -3.68], "Ga": [0.05, -0.05]}, "list_of_orders": [{"order": "the ground state's order (spins opposed in all of the Mn–Mn pairs at 2.65 Å, all at 2.70 Å and none at 8.23 Å)", "energy_meV_per_magnetic_atom": -86}, {"order": "spins opposed in all of the Mn–Mn pairs at 2.65 Å, all at 2.70 Å and all at 8.23 Å", "energy_meV_per_magnetic_atom": -85}, {"order": "parallel spins", "energy_meV_per_magnetic_atom": 0}, {"order": "spins opposed in none of the Mn–Mn pairs at 2.65 Å, none at 2.70 Å and all at 8.23 Å", "energy_meV_per_magnetic_atom": 2.7}]}, "ground_state": {"method": "r²SCAN", "program": "dft", "energy_above_hull_meV_per_atom": 145}, "notes_on_the_results": {"notes": ["By their coarse meshes of k-points, the list's energies can be several meV off.", "Spins are opposed in all of the Mn–Mn pairs at 2.65 Å and in all at 2.70 Å. The spins form (001) layers 1.8 to 8.0 Å apart, two up and two down.", "This is the lowest state found from 29 collinear starts. The list's distances and energies, per Mn, are from rougher runs with fewer k-points, on one structure close to the final one. With the two compared states relaxed and with the full k-points, this state lies 73 meV per Mn below parallel spins. The list leaves out further states, from +37 up."]}}